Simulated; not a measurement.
{"fragment": "CH3CH(CH3)OH", "formula": "C3H8O", "covered_by": "(EtCp)*, 4 in the cell, or 2.3 a nm²", "abbreviations": {"EtCp": "ethylcyclopentadienyl, C7H9"}, "face": "Mo(110)", "about": "Part of a network of reactions for the thermal atomic layer deposition of Mo on itself. The slab was cut from the crystal at rev-vdW-DF2's lattice (a = 3.149 Å), and is 6.7 Å thick, with its lowest 50% of atoms held. In rev-vdW-DF2's tests of this slab with Cl, CO and an adatom, a finer k-mesh than the energies' moved an energy of adsorption by up to 0.03 eV (1.5%), a wider cell (where the site was the same) by 0.02 eV (0.8%), and more held layers by 0.02 eV (0.9%), where the percentages are of those energies' mean size. ", "method": "Plane-wave PAW DFT in our DFT code. rev-vdW-DF2 made the structures and vibrations, from starts that learned potentials proposed, and r²SCAN+rVV10, optB88-vdW and RPBE are single points on those structures. optB88-vdW is close kin to rev-vdW-DF2, so their agreement shows little. RPBE has no dispersion, so it binds large fragments too weakly, to the slab and to each other. A star marks what is adsorbed. Energies are electronic, with no zero-point energy unless they say so. PET-MAD ran with D3 dispersion. The slab is Mo100, with its lowest 50 atoms held, in a cell of 1.75 nm² by 27.5 Å, with a dipole correction. Its k-mesh is 2×2 shifted for structures and 3×3 for energies, which are extrapolated from a Gaussian smearing of 0.2 eV. Each energy had a search for lower electronic states. rev-vdW-DF2's also tested for a magnet, and the other methods have spin only where it found one. In a bond or a structure the slab's atoms are marked (s) and the layer's (l), and z is from the slab's highest atom under the layer alone. Atoms count as bonded within 1.22 times the sum of their covalent radii plus 0.1 Å, and hollows of different stacking aren't told apart. Wavenumbers are with the slab held still, so by the reduced mass the stretch of a bond to one of its atoms is too low, by up to about half where that atom is much the lighter. The layer is held still too, so the stretch of a heavy atom's bond to one of its light atoms can be several times too low. The layer's copies are spectators, and whatever the equation names is added to them. Every structure has that same count, which stay whole on the slab but are arranged anew, and its energy is taken against the layer alone, as its own search arranged it, which needn't be the lowest way. What is added can squeeze the spectators into the rest of a small cell, which can cost more than on a wide face at this coverage. Only a metal atom that is added, bare or in a complex, may bond to spectators, and not if one of its ligands is their like. Any other bond to one counts as another species, and so as another step. Whether such a layer would form, or last at a process's temperature, isn't tested here.", "the_layer_alone_in_rev-vdW-DF2": {"copies_by_their_bonds": {"C to 1 Mo; C to 2 Mo (×4)": 3, "C to 1 Mo (×2); C to 2 Mo; C to 3 Mo (×2)": 1}}, "known_errors": ["Against 9 binding energies of H, O and small molecules on Ru, Rh and Ir, derived from measurements, the mean absolute error was 0.33 eV (29% of the mean size) in rev-vdW-DF2, 0.49 (43%) in r²SCAN+rVV10, 0.33 (29%) in optB88-vdW and 0.29 (25%) in RPBE. In rev-vdW-DF2, all of them were too strong. RPBE's error is mostly that of NH₃ and two alkanes, which it binds too weakly or not at all. In rev-vdW-DF2, 7 differences between them of over 0.2 eV (0.61 on average) were 25% off, and 100% had the right sign. So rev-vdW-DF2 missed our pass mark (0.2 eV and 25%, with differences under 50% off and 85% right in sign). Trends between faces are barely tested. No measured case had a halogen, a precursor or a large ligand, or was on Mo or a compound.", "That check is of clean faces. Among spectators only two values were checked, water's binding among O on Ru and CO's barrier to burning among O on Rh (with 0.44 of a layer, against the measured 0.5), and the mean absolute error was 0.18 eV (20% of the mean size) in rev-vdW-DF2, 0.33 (37%) in r²SCAN+rVV10, 0.18 (21%) in optB88-vdW and 0.27 (30%) in RPBE. These are too few for a pass.", "A lower arrangement may exist. A fragment that is no step's reactant has seldom had such a start.", "Of 161 random states and tops on covered faces, a search twice as long from another seed found one lower by over 0.1 eV for 29 (18%), by 1.12 eV at most, and only a higher one for 25. It found one for 1 of the 2 that had none.", "In 14 random cases with no spin in the narrower cells, VASP's r²SCAN+rVV10 gave the saddles' heights over their two ends within 0.008 eV of this program's on average (1.0% of their mean size), and 0.04 eV at worst."], "search": "The learned potential PET-MAD relaxed 73 starts, and then 48 changes to the lowest. Some were set aside, as a spectator broke up (2 starts). Another learned potential relaxed the lowest again. DFT relaxed 5 of the proposed structures. The given state is from one that was taken from the path of a step.", "reaction": "CH3CH(CH3)OH(g) → CH3CH(CH3)OH*", "its_energy_eV": {"covered": {"rev-vdW-DF2": -0.62, "r²SCAN+rVV10": -0.77, "optB88-vdW": -0.77, "RPBE": 0.45, "range": "1.22 eV, 187% of their mean size (0.15 eV without RPBE)", "signs": "differ, but only by RPBE's"}, "clean": {"rev-vdW-DF2": -1.03, "r²SCAN+rVV10": -1.19, "optB88-vdW": -1.08, "RPBE": -0.13}}, "rise_from_the_clean_face_eV": {"rev-vdW-DF2": 0.41, "r²SCAN+rVV10": 0.42, "optB88-vdW": 0.32, "RPBE": 0.59, "range": "0.27 eV, 62% of their mean size (0.10 eV without RPBE)", "signs": "agree"}, "in_rev-vdW-DF2": {"bonded": "O to 1 Mo", "bonded_on_the_clean_face": "O to 2 Mo", "bonds_to_the_slab_Å": {"O11–Mo(s)": [2.29]}, "own_bonds_Å": {"C1–C5": 1.52, "C5–C7": 1.52, "C5–O11": 1.46}, "bader_charge_e": -0.04, "bader_charges_e": {"C1": 0.01, "C5": 0.44, "C7": 0.02, "O11": -1.11}, "work_function_eV": {"the_layer_alone": 3.34, "with_it": 3.16}, "wavenumbers_cm-1": "64 88 95 125 130 223 261 313 369 390 410 487 788 894 900 914 1043 1125 1132 1230 1320 1332 1344 1361 1424 1430 1439 1452 2869 2924 2929 2992 2997 3001 3014 3554", "to_the_nearest_spectators_Å": ["H12–H(l) 1.86", "H6–H(l) 2.12", "H4–H(l) 2.30"], "structure_Å": "C1 0.00 0.00 3.84; H2 0.04 -0.94 4.41; H3 0.15 0.83 4.55; H4 0.82 -0.01 3.11; C5 -1.34 0.11 3.13; H6 -1.43 -0.74 2.42; C7 -2.53 0.15 4.07; H8 -3.47 0.19 3.50; H9 -2.48 1.03 4.73; H10 -2.55 -0.75 4.70; O11 -1.38 1.27 2.24; H12 -1.17 2.09 2.73; Mo(s) -1.32 1.48 -0.04; H(l) -0.64 3.09 4.21; H(l) -3.24 -1.82 2.21; H(l) 1.83 -1.97 2.43"}, "notes": ["Some of the clean face's values are from a cell of another width."], "run_times": ["a search for a fragment's layers with the learned potential PET-MAD (244 atoms): 8,285 s on 16 vCPUs (AMD EPYC).", "anneals by molecular dynamics, and relaxations with a learned potential, and not DFT (164 atoms): 132 s on one shared H100.", "relaxations with a learned potential, and not DFT, 2 runs (164 to 176 atoms): 2 to 3 s each on one shared H100.", "rev-vdW-DF2 relaxation of a slab in our DFT code, 9 runs (164 to 176 atoms): 325 to 1,739 s each on 16 vCPUs (AMD EPYC, Intel Xeon).", "a run of our DFT code that needed more memory, 2 runs (164 to 176 atoms): 290 to 347 s each on 16 vCPUs (AMD EPYC).", "rev-vdW-DF2 single point on a slab in our DFT code, with a search for lower electronic states, 2 runs (164 to 176 atoms): 299 to 365 s each on 32 vCPUs (AMD EPYC).", "a search for a fragment's poses with the learned potential PET-MAD (112 atoms): 596 s on 16 vCPUs (AMD EPYC).", "a search for a fragment's poses among spectators with the learned potential PET-MAD (176 atoms): 898 s on 16 vCPUs (Intel Xeon).", "r²SCAN+rVV10 single point on a slab in our DFT code, with a search for lower electronic states, 2 runs (164 to 176 atoms): 360 to 818 s each on 16 vCPUs (AMD EPYC, Intel Xeon).", "optB88-vdW single point on a slab in our DFT code, with a search for lower electronic states, 2 runs (164 to 176 atoms): 128 to 142 s each on 16 vCPUs (AMD EPYC).", "RPBE single point on a slab in our DFT code, with a search for lower electronic states, 2 runs (164 to 176 atoms): 92 to 386 s each on 16 vCPUs (AMD EPYC, Intel Xeon).", "rev-vdW-DF2 single point on a slab in our DFT code, with a search for lower electronic states (164 atoms): 187 s on 16 vCPUs (Intel Xeon).", "rev-vdW-DF2 force constants of an adsorbate by finite differences in our DFT code, 2 runs (176 atoms): 1,827 to 2,518 s each on 16 vCPUs (AMD EPYC, Intel Xeon)."]}